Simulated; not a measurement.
{"formula": "Cd3SeS2", "space_group": "Fdd2", "property": "lattice thermal conductivity", "of": {"temperature_K": 600}, "method": {"name": "the phonons' Boltzmann equation with three-phonon, four-phonon and isotope scattering, and wave-like tunnelling between branches, on forces from r²SCAN+rVV10", "program": "The DFT code, phono3py 4.13 and FourPhonon 1.3, with our own scripts for the force constants", "known_error": "In our tests near 300 K, some in PBEsol, crystals that were too anharmonic for this method or had imaginary modes came out at 0.3 to 4 times the measured value."}, "notes": ["Se and S are ordered here on sites with like surroundings, over which a real sample may mix them at random. The conductivity is the ordered model's. Scattering by disorder is left out, so the disordered alloy's may be several times lower, above all where it mixes unlike masses.", "An element's sites are numbered in the order in which the structure lists them.", "Wavevectors q are in the reciprocal axes of the conventional cell.", "The remaining notes are on the crystal's structure and ground state.", "The gap in r²SCAN+rVV10 is typically 20 to 30% too narrow, by our tests."], "caution": "Some of these results are doubtful; see the notes after them.", "structure": {"cell": {"a": 8.391, "b": 25.18, "c": 11.857}, "sites": [["Cd", "16b", 0.0003, 0.2462, 0], ["Cd", "16b", 0.007, 0.0815, 0.5045], ["Cd", "16b", 0.0073, 0.4174, 0.5066], ["Se", "16b", 0.0007, 0.3317, 0.1283], ["S", "8a", 0, 0, 0.1292], ["S", "8a", 0, 0, 0.6293], ["S", "16b", 0.0004, 0.1656, 0.1284]], "relaxed_in": "r²SCAN+rVV10", "starting_structure": "a calculated one from the Alexandria database"}, "values": {"conductivity_W_per_m_K": null}, "ground_state": {"method": "r²SCAN+rVV10", "program": "dft", "energy_above_hull_meV_per_atom": 5, "magnetic_order": "none"}, "notes_on_the_results": {"notes": ["The conductivity isn't settled, since in displacements as large as thermal motion's at 600 K the cubic forces are 33.1% of the harmonic ones, and we trust force constants of the lattice at rest only up to 30%. Its phonons' widths are on average 4.9% of their frequencies. The fitted force constants give no imaginary phonon.", "The solution itself came to 1.81 W/(m K), as a mean over directions. That and the figures below may be far off, and count as no values. In our tests, crystals that were too anharmonic mostly came out at 0.4 to 0.9 times their measured conductivities, but CuI at 4 times. The force constants were fitted to the forces in 70 randomly displaced supercells, with Born charges found by perturbation theory with r²SCAN.", "By direction, the solution came to 1.75 W/(m K) along a, 1.81 along b and 1.87 along c.", "The heat capacity is 1.56 MJ/(m³ K). In displacements as large as classical thermal motion's, the cubic forces are 33% of the harmonic ones. The strongest bonds set that figure, which says little of a loosely held atom. Over all the modes, most of which carry little heat, the phonons' widths are on average 4.9% of their frequencies, and would be 2.4% without four-phonon scattering. Four-phonon collisions make 41% of the scattering of those that carry the heat.", "Half of the heat is carried by phonons below 26 cm⁻¹, and nine tenths below 74, in a spectrum that reaches 296 and whose widest gap runs from 195 to 248. Half is carried by free paths of over 48 nm, in modes that hold 0.63% of the heat capacity. Half is carried by phonons that are faster than 1.8 km/s, and half by those that live longer than 25 ps. These medians follow whichever modes still carry the heat, so more scattering can raise them.", "By frequency, in steps of 20 cm⁻¹ from zero, the shares of the heat are 30, 48, 8, 5, 3 and 4%, with 1% above 120. By branch, counted from the lowest at each wavevector, the first 6 carry 24, 30, 14, 7, 1 and 1%, and the other 66 together 22%.", "These are the 8 modes with the largest shares of the heat on this mesh of 300 wavevectors, each with its number of equivalent wavevectors, its frequency, speed and lifetime, and their joint share: branch 3 at q = (0, 1/3, 0), ×2, 17 cm⁻¹, 3.8 km/s, 110 ps, 5.2%; branch 2 at q = (1/5, 1/3, 1/5), ×8, 21 cm⁻¹, 2.5 km/s, 40 ps, 4.3%; branch 2 at q = (0, 1/3, 0), ×2, 11 cm⁻¹, 2.5 km/s, 140 ps, 2.9%; branch 2 at q = (1/5, 1/3, 0), ×4, 19 cm⁻¹, 2.1 km/s, 58 ps, 2.8%; branch 1 at q = (1/5, 1/3, 1/5), ×8, 15 cm⁻¹, 1.9 km/s, 44 ps, 2.7%; branch 3 at q = (0, 0, 1/5), ×2, 21 cm⁻¹, 3.7 km/s, 41 ps, 2.6%; branch 2 at q = (1/5, 0, 0), ×2, 19 cm⁻¹, 2.2 km/s, 60 ps, 2.1%; branch 1 at q = (1/5, 2/3, 1/5), ×8, 20 cm⁻¹, 1.9 km/s, 38 ps, 1.9%. The modes nearest Γ also stand for the longer waves that the mesh misses, so their shares, and those of the lowest frequencies, depend on the mesh. The four-phonon rates are sampled at random, so the lifetime and share of a mode that is scattered mostly that way can be far off.", "It would be 100% higher without four-phonon scattering, the same with one isotope of each element, and 3% higher by relaxation times. The rise without four-phonon scattering is more than those collisions' share suggests, partly since it rests on modes with little other scattering, which are sampled coarsely. Tunnelling between modes gives 16% of it, or 0.29 W/(m K), which is left out of the shares of the heat above. Our own correction for the longest sound waves, which phono3py's mesh samples poorly, gives 11% of the conductivity. In grains of 100 nm, whose walls scatter every phonon, it is 1.26 W/(m K), or 70% as much. That includes 0.29 W/(m K) of tunnelling, which was calculated again with the walls' scattering added to the modes' widths. Of the heat in those grains, tunnelling aside, half is carried below 31 cm⁻¹ and nine tenths below 92, and the lowest three branches carry 56%. With tunnelling, the conductivity within such a grain is 1.29 W/(m K) along a, 1.18 along b and 1.32 along c. Tunnelling isn't calculated again for the mean values without four-phonon scattering and with one isotope of each element, but is held at 0.29 W/(m K).", "By the fitted force constants, the lowest optical mode at Γ is 30 cm⁻¹, moving the atoms mostly along a, with 69% of its kinetic energy on Cd (38% on Cd2 and 31% on Cd3) and 24% on Se; and the lowest mode of the waves that double the cell, at the zone-boundary point q = (0, 1, 0), is 17 cm⁻¹, moving the atoms mostly along a, with 71% of its kinetic energy on Cd (25% on Cd2 and 23% on Cd3), 16% on Se and 12% on S. Under 40 cm⁻¹ the fit can be off by tens of cm⁻¹, and can hide a weak instability. A mode can be low because its atoms are heavy, so these shares needn't show which atom is held most loosely.", "At 600 K its phonons are strongly damped. Heat then also shifts their frequencies, which is left out, and can change the value by a third or more. This cell is nearly made up of copies of a smaller one, whose branches it folds together, so tunnelling's share isn't settled. In our test, on structures that a learned potential relaxed and with its forces, practically pure MgO, Si and AlN in cells of 16 to 64 atoms got 11 to 25% less conductivity than in their own cells, and up to 22% of it counted as tunnelling, against under 1%.", "A separate calculation of its harmonic spectrum, by frozen waves, found no imaginary mode at its own wavevectors."]}, "run_times": {"this_property": ["Drawing of randomly displaced supercells: 2 s on 4 vCPUs (Intel Xeon).", "r²SCAN+rVV10 single point, 7 runs: from 4 s (72 atoms, 12 k-points) to 5 s (120 atoms, 2×2×2 k-mesh) on one H100 GPU, summing to 33 s.", "r²SCAN+rVV10 single point, 66 runs: from 45 s (72 atoms, 4 k-points) to 9.4 min (120 atoms, 4 k-points) on 4 vCPUs, summing to 3.0 h.", "r²SCAN+rVV10 single point (120 atoms, 6 k-points): 1.9 min on 16 vCPUs (Intel Xeon Platinum 8488C).", "r²SCAN DFPT permittivity and Born charges with their ground state (24 atoms, 48 k-points, 160-point k-mesh for the density and further k-points of its own for the field's response): 4.7 min on 16 vCPUs (AMD EPYC).", "phono3py and FourPhonon, phonon Boltzmann transport with three-phonon scattering and randomly sampled four-phonon processes, after a fit of force constants to given forces (24 atoms, 300 three-phonon q-points): 7.1 min on 16 vCPUs (AMD EPYC).", "Together these used 16 vCPU-hours and 33 s of an H100."]}}